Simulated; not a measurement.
{"conductor": "MoSi2 (C11b)", "grain_boundary": "asymmetric 70° boundary (1 -1 0)/(5 -1 -12)", "series": ["Asymmetric high-angle grain boundaries in MoSi2 (C11b)"], "method_of_the_energies": "Plane-wave PAW DFT in our DFT code, at 0 K, without vibrations or spin–orbit coupling. The periodic cell has 204 atoms, and two boundaries about 16 Å apart, which an inversion makes alike. r²SCAN relaxed its atoms (to 0.015 eV/Å, on a coarser mesh, and without the program's test for saddles) and its third vector. The energies are single points on a mesh of 24 k-points in the whole zone, in a single layer along the normal, with a Gaussian smearing of 0.15 eV extrapolated to none, and with the search for lower electronic states on. Those in PBEsol and RPBE are on r²SCAN's structures, scaled evenly to each method's own bulk volume. The plane waves fade out smoothly around 450 eV in r²SCAN, 450 eV in PBEsol and 450 eV in RPBE. The boundary's energy is the excess over the perfect crystal, strained as each grain is, on the same k-points in the plane, so that much of their error cancels.", "method_of_the_resistance": "Landauer transmission at zero bias between two semi-infinite perfect crystals, from plane-wave PAW DFT in our DFT code, in r²SCAN, PBEsol and LAK (the meta-GGA of Lebeda, Aschebrock and Kümmel), all on one structure. The junction's potential comes from a slab of 369 atoms, with about 20 Å or more of each crystal, k-points that span 38 Å or more, a Gaussian smearing of 0.1 eV and no search for lower electronic states. Each crystal's potential comes from a bulk run of its own. The plane waves fade out smoothly around 450 eV in r²SCAN, 300 eV in PBEsol and 570 eV in LAK. The conductance per area, G, is averaged over the electrons' energies at 300 K, with the atoms at rest, and is summed over 156 inequivalent k-points in r²SCAN, on a fixed mesh of 22×14. With G₁ and G₂ the perfect crystals' ballistic conductances, the specific resistance is 1/G − (1/G₁ + 1/G₂)/2, a formula that takes the arriving electrons' directions to be randomised. 1 fΩ m² is 10⁻¹⁵ Ω m². The junction is one boundary of the periodic cell, cut midway to the next on each side, and not relaxed again. The program's second, refined self-consistent run was left out.", "structure_found_by": "Learned potentials only proposed the structures. 4 independent searches, and one more from their best, made 10,556 trials on the learned PET-MAD-XS, many with annealing, that varied the grains' slide and the boundary's number of atoms, and exchanged unlike atoms, at the crystal's own composition. The learned PET-MAD ranked the best, and another learned potential annealed the lowest again. r²SCAN relaxed 12 candidates, and this is the lowest that ended soundly, as the relaxation's mesh ranked them. No larger repeat was tried, and the search kept the boundary to a layer about 10 Å thick.", "tests": "These tests began from our usual meshes, which have a single layer of k-points along the normal. We tested one randomly drawn high-angle boundary in each of nine conductors, in r²SCAN. Grains about 1.7 times as thick changed the energy by at most 3%. Outside MoSi2, they changed the resistance by 4% in Cu and by under 2% in the rest. In six, 18 Å of each crystal in place of 11, and a finer sum over k-points, each changed the resistance by under 1%. MoSi2's changed by 7% with a longer slab and by 2% with a finer sum. Searches twice as long, from other seeds, changed the energy by at most 1.9% for eight boundaries in elemental metals and eight in compounds, but two of their resistances by 5 and 9%. For one boundary each in CoAl, RhAl, IrAl, NiSi and NiSi2, 22 Å of each crystal in place of 15 changed the resistance by at most 0.4%, though a crystal's potential had strayed by up to 0.5 eV. On 15 ordered grain boundaries in 11 conductors, 25 Å of each crystal in the slab changed the resistance by at most 0.5%. As a second code, SIESTA with TBtrans repeated 21 of our smaller general boundaries and faults in PBEsol, on the same structures and by the same formula. Of those, 9 had guests, and all were drawn at random. Our DFT code's whole resistance differed from SIESTA's by a median 0.9%, and by at most 19%.", "lab_check": "We found no usable measurement of the resistance of a boundary or fault in such a compound. On elemental metals' clean boundaries this method missed its lab check, as in earlier studies, since real polycrystals resisted up to several times as much. These energies haven't been compared with measurements.", "geometry": {"chosen": "At random, from the boundaries with unlike planes on the two sides that fit a small periodic cell, are turned by over 15° and lie over 10° from a symmetric one. It stands for a general boundary, but isn't a draw from a real film's.", "lower grain": {"plane": "(1 -1 0)", "along_x": "[0 0 -1]"}, "upper grain": {"plane": "(5 -1 -12)", "along_x": "[-3 -3 -1]"}, "disorientation_deg": 70, "that_smallest_equivalent_rotation's_axis_from_the_boundary's_normal_deg": 74, "largest_strain_of_either_grain_in_the_plane_percent": 0.13, "r²SCAN_lattice_constants_A": [3.202, 3.202, 7.818]}, "doubts": ["Some of these results are doubtful; see the notes after them."], "energy_J_m2": {"r²SCAN": 1.78, "PBEsol": 1.73, "RPBE": 1.58}, "resistance": {"r²SCAN": {"specific_resistance_fOhm_m2": 12.9, "conductance_per_fOhm_m2": 0.04764, "perfect_crystal's_ballistic_conductance_per_fOhm_m2": {"lower grain": 0.113, "upper grain": 0.137}, "percent_of_channels_reflected": {"lower grain": 57.9, "upper grain": 65.1}, "percent_that_must_reflect_for_want_of_a_channel_at_the_same_wavevector_of_this_cell": {"lower grain": 19.0, "upper grain": 33.0}, "change_in_the_resistance_on_every_other_k_point_percent": 2.0}, "PBEsol": {"specific_resistance_fOhm_m2": 12.0, "conductance_per_fOhm_m2": 0.05164, "perfect_crystal's_ballistic_conductance_per_fOhm_m2": {"lower grain": 0.121, "upper grain": 0.154}, "percent_of_channels_reflected": {"lower grain": 57.4, "upper grain": 66.4}, "percent_that_must_reflect_for_want_of_a_channel_at_the_same_wavevector_of_this_cell": {"lower grain": 16.0, "upper grain": 34.0}, "change_in_the_resistance_on_every_other_k_point_percent": -0.3}, "LAK": {"specific_resistance_fOhm_m2": 14.4, "conductance_per_fOhm_m2": 0.04283, "perfect_crystal's_ballistic_conductance_per_fOhm_m2": {"lower grain": 0.104, "upper grain": 0.121}, "percent_of_channels_reflected": {"lower grain": 58.9, "upper grain": 64.5}, "percent_that_must_reflect_for_want_of_a_channel_at_the_same_wavevector_of_this_cell": {"lower grain": 21.0, "upper grain": 32.0}, "change_in_the_resistance_on_every_other_k_point_percent": 2.0}}, "its_range_across_methods_as_percent_of_their_mean": 18.5, "resistivity_that_one_such_boundary_across_a_line_every_10_nm_would_add_uOhm_cm": {"r²SCAN": 129, "PBEsol": 120, "LAK": 144}, "resistance_over_that_of_a_wall_that_scatters_every_electron_at_random": {"r²SCAN": 1.6, "PBEsol": 1.6, "LAK": 1.6}, "copper_by_the_same_methods": {"of": "the mean of six asymmetric high-angle grain boundaries", "specific_resistance_fOhm_m2": {"r²SCAN": 0.185, "PBEsol": 0.184, "LAK": 0.19}, "this_one's_over_that": {"r²SCAN": 70, "PBEsol": 65, "LAK": 76}}, "another_form_of_this_boundary": {"about": "In r²SCAN, the next form, as the relaxation's mesh ranked them.", "energy_J_m2": 1.87, "specific_resistance_fOhm_m2": 12.9}, "the_boundary": {"about": "In r²SCAN, against the perfect crystal with as many atoms. An atom is disturbed if its dozen or so nearest neighbours lie, as a root mean square, over 0.26 Å from their places on either side, where one of the wrong element counts as missing.", "repeat's_area_A2": 88.6, "excess_volume_A3_per_A2": 0.16, "disturbed_atoms_per_nm2": 33.9, "thickness_of_their_layer_A": 3.7, "change_in_pairs_within_2.92_A_per_nm2": {"Si–Si": -1.1, "Si–Mo": -9.0, "Mo–Mo": 2.3}, "shortest_distances_A": {"Si–Si": {"here": 2.37, "in_the_bulk": 2.58}, "Si–Mo": {"here": 2.44, "in_the_bulk": 2.6}, "Mo–Mo": {"here": 2.69, "in_the_bulk": 3.2}}, "roomiest_hole's_distance_to_its_atoms_A": {"here": 2.05, "in_the_bulk": 1.73}}, "structure": {"repeat_in_the_plane_A": [[7.8274, 0.0, 0.0], [3.9045, 11.3152, 0.0]], "lower_crystal": {"fills_the_heights_below_A": 0.0, "vectors_A": [[3.9119, 2.263, 0.0], [-3.9155, 2.263, 0.0], [0.0018, -2.263, 2.2636]], "atoms_A": [["Mo", 5.869, 2.263, -1.132], ["Si", 3.244, 2.263, -1.132], ["Si", 0.666, 2.263, -1.132]]}, "atoms_between_A": [["Si", 8.485, 9.046, 1.05], ["Si", 3.239, 9.046, 1.051], ["Mo", 5.862, 9.048, 1.071], ["Si", 4.579, 6.774, 1.094], ["Si", 7.152, 6.774, 1.1], ["Mo", 9.781, 6.784, 1.106], ["Si", 0.664, 0.007, 1.115], ["Si", 3.248, 0.008, 1.117], ["Mo", 5.869, 0.007, 1.119], ["Mo", 5.867, 4.519, 1.169], ["Mo", 1.956, 2.275, 1.188], ["Si", 8.496, 4.528, 1.19], ["Si", 3.244, 4.525, 1.194], ["Si", 4.579, 2.278, 1.206], ["Si", 7.156, 2.278, 1.213], ["Si", 4.569, 9.028, 3.265], ["Si", 7.164, 9.034, 3.278], ["Mo", 9.773, 9.075, 3.306], ["Si", 4.575, 0.023, 3.34], ["Mo", 1.958, 0.02, 3.346], ["Si", 7.166, 0.012, 3.349], ["Si", 3.246, 6.781, 3.358], ["Si", 8.478, 6.786, 3.364], ["Mo", 5.873, 6.735, 3.373], ["Mo", 1.96, 4.527, 3.48], ["Mo", 5.872, 2.281, 3.49], ["Si", 7.156, 4.512, 3.494], ["Si", 8.509, 2.293, 3.505], ["Si", 4.577, 4.512, 3.518], ["Si", 3.25, 2.295, 3.543], ["Mo", 5.845, 9.007, 5.398], ["Si", 3.275, 9.029, 5.427], ["Si", 8.444, 9.089, 5.46], ["Si", 3.246, 0.034, 5.526], ["Si", 0.677, 0.011, 5.531], ["Mo", 9.775, 6.843, 5.534], ["Mo", 5.874, 0.021, 5.579], ["Si", 7.169, 6.737, 5.618], ["Si", 4.546, 6.795, 5.667], ["Si", 7.184, 2.257, 5.773], ["Mo", 1.952, 2.213, 5.829], ["Si", 8.532, 4.59, 5.889], ["Si", 3.197, 4.575, 5.923], ["Mo", 5.87, 4.499, 5.939], ["Si", 4.566, 2.184, 5.99], ["Si", 11.199, 10.649, 7.451], ["Si", 8.354, 10.539, 7.469], ["Mo", 5.856, 10.624, 7.541], ["Mo", 7.83, 8.095, 7.682], ["Si", 5.265, 8.128, 7.733], ["Si", 10.367, 7.987, 7.741], ["Si", 7.192, 5.584, 7.974], ["Si", 4.574, 5.642, 8.009], ["Mo", 1.934, 5.609, 8.15], ["Mo", 3.941, 3.176, 8.335], ["Si", 6.484, 3.051, 8.343], ["Si", 1.377, 3.11, 8.377], ["Si", 3.27, 0.779, 8.99], ["Mo", 5.87, 0.617, 9.007], ["Si", 0.627, 0.708, 9.062], ["Mo", 3.894, 9.375, 9.467], ["Si", 9.144, 9.413, 9.518], ["Si", 6.523, 9.422, 9.582], ["Mo", 5.893, 6.939, 9.896], ["Si", 8.479, 6.924, 9.9], ["Si", 3.271, 6.905, 9.927], ["Mo", 7.834, 4.423, 10.252], ["Si", 5.253, 4.456, 10.256], ["Si", 2.63, 4.437, 10.263], ["Si", 4.553, 2.012, 10.738], ["Si", 7.159, 2.003, 10.794], ["Mo", 1.943, 2.001, 10.793], ["Si", 10.426, 10.815, 11.251], ["Mo", 7.839, 10.81, 11.287], ["Si", 5.222, 10.825, 11.289], ["Si", 4.574, 8.275, 11.723], ["Mo", 9.797, 8.304, 11.731], ["Si", 7.199, 8.297, 11.749], ["Si", 6.532, 5.795, 12.12], ["Mo", 3.934, 5.8, 12.149], ["Si", 9.158, 5.809, 12.15], ["Si", 8.469, 3.333, 12.576], ["Mo", 5.871, 3.342, 12.591], ["Si", 3.273, 3.343, 12.599], ["Si", 2.606, 0.846, 13.052], ["Mo", 7.833, 0.849, 13.061], ["Si", 5.23, 0.861, 13.069], ["Si", 8.479, 9.663, 13.513], ["Mo", 5.875, 9.663, 13.523], ["Si", 11.1, 9.673, 13.53], ["Si", 2.616, 7.155, 13.955], ["Mo", 7.84, 7.163, 13.967], ["Si", 5.237, 7.17, 13.979], ["Si", 4.566, 4.674, 14.403], ["Mo", 1.961, 4.68, 14.408], ["Si", 7.188, 4.691, 14.42], ["Si", 6.517, 2.196, 14.851], ["Mo", 3.916, 2.202, 14.867], ["Si", 1.314, 2.21, 14.876], ["Si", 4.554, 11.018, 15.311], ["Mo", 9.782, 11.025, 15.32], ["Si", 7.178, 11.033, 15.332]], "upper_crystal": {"fills_the_heights_above_A": 15.547, "vectors_A": [[7.8274, 0.0, 0.0], [3.9045, 11.3152, 0.0], [1.9579, -2.4904, 0.4522]], "atoms_A": [["Mo", 5.869, 2.412, 18.938], ["Si", 4.562, 1.05, 17.119], ["Si", 3.278, -0.287, 15.331]]}}, "notes_on_the_results": {"doubts": ["In r²SCAN, PBEsol and LAK: a crystal has few channels. "]}, "run_times": ["r²SCAN relaxation of the bulk, in our DFT code (3 atoms): 53 s on 16 vCPUs (AMD EPYC).", "r²SCAN relaxation of the two strained crystals, in our DFT code (3 atoms): 29 s on one H100.", "search for the boundary's low forms, on the learned potentials PET-MAD-XS and PET-MAD, 5 runs: 5,453 to 5,513 s each on 32 vCPUs (AMD EPYC).", "anneals by molecular dynamics, and relaxations with a learned potential, and not DFT, 3 runs (204 to 216 atoms): 585 to 721 s each on one shared H100.", "r²SCAN relaxation of a form of the boundary, in our DFT code, 12 runs (201 to 219 atoms): 13 to 31 s each on one H100.", "r²SCAN single points of the grains' perfect crystals, in our DFT code, 2 runs (3 atoms): 8 to 18 s each on one H100.", "r²SCAN single point of the bicrystal, in our DFT code, 2 runs (204 atoms): 42 to 43 s each on one H100.", "PBEsol relaxation of the bulk, in our DFT code (3 atoms): 36 s on 16 vCPUs (AMD EPYC).", "PBEsol single point of the bicrystal, in our DFT code (204 atoms): 22 s on one H100.", "PBEsol single points of the grains' perfect crystals, in our DFT code (3 atoms): 21 s on one H100.", "RPBE relaxation of the bulk, in our DFT code (3 atoms): 35 s on 16 vCPUs (AMD EPYC).", "RPBE single point of the bicrystal, in our DFT code (204 atoms): 28 s on one H100.", "RPBE single points of the grains' perfect crystals, in our DFT code (3 atoms): 13 s on one H100.", "r²SCAN transmission in our DFT code, 2 runs (369 atoms): 230 to 246 s each on one H100.", "PBEsol transmission in our DFT code (369 atoms): 188 s on one H100.", "LAK transmission in our DFT code (369 atoms): 314 s on one H100."]}